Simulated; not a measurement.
{"material": "amorphous SiO₂/largely crystalline HfO₂ with an oxide layer of 50% Al and 50% Ge", "family": "dipole layers between amorphous silica and largely crystalline hafnia", "design": {"dopant": "Ge", "codopant": "Al", "share": 50}, "added_cations_1e14_per_cm2": {"Al": 3.63, "Ge": 3.63}, "method": "Learned potentials made this structure. NEP89 quenched the two films, and PET-MAD relaxed them, and then, with every mass set to 25 u, melted the middle of the stack at 5000 K, held it at 3200 K for 4.5 ps, cooled it to 1400 K in 9 ps and then to 100 K, and relaxed it. r²SCAN at 500 eV (PAW, Γ point, dipole correction) then relaxed it for up to 12 steps, towards 0.12 eV/Å. Atoms tagged 0 stayed where the potentials put them, and those tagged 2 moved as one body. The undoped stacks' and crystalline oxides' values were calculated beforehand in the DFT code, with the same PAW files. A threshold shift is the vacuum step of a blank, which is the same stack with a layer of HfO₂, less this stack's.", "check_against_measurements": "This method missed its check: for six elements, differences between mean shifts were 0.32 V off, where 0.25 was allowed and predicting no change gives 0.44. That supports a large change's direction, and not its size. The other quantities are unchecked. Measured with Al alone, in other stacks: +40 mV for each 10¹⁴/cm² (Suarez-Segovia et al., IEEE Electron Device Letters), and +0.12 V for 0.56 nm of its oxide (Zheng et al., IEEE Transactions on Electron Devices, 2022). No measured shift was compared for Ge.", "limits": "There is no silicon channel, gate metal or fixed charge, and the layer was put at the interface by hand. The potentials have no explicit long-range electrostatics. PET-MAD's energies favour large dipoles more than r²SCAN's do, so it probably exaggerates differences between layers. The slab's free faces can set its gap. The melt's height is fixed by an assumed volume for each oxide, which the added thickness mostly repeats.", "note": "This is one small glass. Its step scatters from glass to glass by 0.6 to 1.2 V, depending on the layer, so only the mean of many is a prediction. A state's shares are as the DFT code divides it among the atoms, and another division would give other shares.", "zero_of_the_shifts": "The blank only adds HfO₂ to HfO₂, which should shift nothing, yet its vacuum step lies 0.26 ± 0.05 V from that of the stack with no layer, for an unknown cause. So the zero of these shifts is unsure by about that much, and those from the blank were mostly more negative than the measured ones.", "threshold_shift_of_all_cells_V": {"mean": 0.237, "standard_error": 0.084, "cells": 124, "mean_from_the_stack_with_no_layer": 0.502}, "r2SCAN": {"vacuum_step_hafnia_less_silica_eV": -2.169, "slab_gap_eV": 3.854, "highest_filled_state_shares": {"O": 0.95, "Si": 0.02, "Hf": 0.02, "Ge": 0.0, "Al": 0.01}, "lowest_empty_state_shares": {"O": 0.45, "Si": 0.01, "Hf": 0.48, "Ge": 0.04, "Al": 0.02}, "threshold_shift_V": 0.263, "largest_force_left_eV_per_angstrom": 0.067, "dopants": {"Al": {"effective_coordination_number": 4.12, "oxygen_bond_angstrom": 1.791, "share_of_its_oxygens_on_Si": 0.5, "share_of_its_oxygens_on_Hf": 0.62}, "Ge": {"effective_coordination_number": 3.98, "oxygen_bond_angstrom": 1.755, "share_of_its_oxygens_on_Si": 0.43, "share_of_its_oxygens_on_Hf": 0.43}}, "Si_O_Si_bridges": 40, "oxygens_on_one_Si": 16, "O_O_bonds": 0}, "structure_from_the_learned_potentials": {"cell_angstrom": [10.5, 10.5, 29.0], "elements": "O O O O O Si O Si O O O O Si O Si O Si O Si O O O O Si O Si Si Si O Si O O O Si O Si Si O Si Si O O Si O O Si O Si O O O O O O O Si Si O O O O Si O O O O O O Si O O Si O Hf O O O O Hf Hf O O Hf O O Hf O O Hf O Hf O O O O O Hf O Hf O O O O O O O Hf O O O Hf Hf Hf O O Hf O Hf Hf O O O Hf Hf Hf O O O O O O Hf Hf Hf O O Hf O O O O O O Hf O O Ge Ge Al Al O Ge Al O O O Ge O O O O O O O Al O", "tags": "0001011101010110011000000001011011100000001011011100110001011111101111011222212112112211212122221211222212212112211212122211112221121112111112121111111111111111111111", "positions_angstrom": [[1.98, 3.914, 7.969], [7.871, 2.614, 8.087], [5.545, 5.747, 6.591], [5.516, 8.509, 10.58], [4.013, 0.08, 6.011], [1.955, 1.699, 15.271], [3.294, 4.284, 10.672], [6.754, 4.062, 11.159], [9.98, 6.447, 5.209], [7.572, 4.435, 15.257], [4.756, 4.007, 8.359], [3.135, 1.508, 12.299], [0.583, 4.335, 8.699], [7.439, 9.725, 9.328], [4.14, 8.736, 11.379], [0.914, 9.46, 8.949], [7.845, 2.907, 6.472], [0.678, 7.2, 17.182], [2.128, 10.382, 9.498], [8.814, 4.104, 5.951], [8.344, 1.584, 5.637], [6.611, 7.559, 8.268], [1.002, 4.284, 5.556], [5.262, 9.753, 6.627], [1.362, 9.98, 6.435], [8.335, 0.04, 6.159], [10.143, 5.045, 6.05], [6.895, 0.512, 13.437], [5.351, 8.254, 6.004], [6.614, 5.097, 14.097], [8.124, 1.459, 13.853], [2.798, 0.661, 8.263], [5.11, 4.836, 14.651], [3.964, 0.602, 13.353], [1.519, 0.836, 16.55], [9.176, 7.733, 5.848], [5.084, 4.227, 6.789], [10.095, 8.07, 7.145], [2.203, 3.553, 6.381], [0.196, 9.522, 7.5], [6.27, 3.27, 6.221], [4.989, 9.603, 8.214], [1.562, 1.539, 11.88], [9.394, 0.018, 7.414], [9.003, 1.288, 10.243], [4.742, 4.128, 9.971], [2.123, 1.965, 6.076], [1.831, 4.495, 11.364], [6.997, 1.691, 18.444], [5.634, 2.922, 10.681], [6.756, 10.362, 6.498], [8.835, 9.25, 5.23], [3.726, 7.274, 11.931], [2.906, 0.482, 14.581], [10.26, 2.956, 8.872], [2.582, 0.539, 6.664], [6.294, 7.138, 6.721], [3.113, 9.451, 10.354], [7.734, 7.048, 6.04], [1.833, 5.487, 12.662], [8.185, 3.78, 10.438], [7.24, 3.448, 16.489], [6.915, 4.247, 12.732], [9.796, 8.562, 14.049], [1.47, 1.05, 10.361], [10.331, 5.324, 7.652], [1.168, 3.103, 11.905], [0.882, 5.022, 10.137], [8.78, 2.653, 9.424], [7.15, 6.599, 13.788], [3.7, 4.014, 5.973], [6.114, 8.834, 9.127], [9.374, 0.104, 15.952], [1.759, 7.362, 22.263], [5.256, 0.68, 23.791], [0.008, 0.993, 21.964], [5.255, 3.487, 23.728], [5.21, 2.327, 20.165], [8.759, 2.112, 22.258], [5.343, 0.699, 17.735], [1.758, 9.994, 19.928], [1.756, 0.68, 23.786], [3.672, 3.571, 19.406], [8.546, 2.43, 16.479], [5.26, 8.74, 23.737], [5.26, 7.364, 22.267], [4.238, 4.532, 17.503], [5.211, 9.992, 19.378], [3.509, 10.028, 23.362], [1.45, 7.446, 19.895], [0.01, 10.03, 23.36], [3.667, 1.871, 18.167], [3.508, 0.994, 21.97], [8.759, 5.927, 23.788], [5.254, 5.926, 23.79], [7.012, 8.772, 21.785], [3.725, 8.333, 16.282], [0.008, 6.246, 21.968], [8.824, 0.792, 17.896], [5.216, 7.554, 20.118], [1.757, 5.926, 23.784], [3.508, 6.247, 21.968], [1.755, 3.487, 23.723], [7.008, 6.248, 21.975], [7.08, 4.369, 17.858], [3.502, 3.516, 21.773], [0.006, 4.776, 23.353], [1.235, 8.183, 12.19], [0.008, 8.767, 21.782], [10.039, 5.243, 18.911], [0.107, 3.489, 19.655], [3.504, 4.776, 23.354], [5.257, 2.112, 22.261], [8.758, 2.776, 20.136], [1.98, 4.796, 19.095], [7.01, 10.03, 23.366], [5.303, 4.824, 19.803], [1.757, 2.112, 22.255], [7.068, 8.863, 19.644], [1.762, 8.738, 23.732], [8.757, 3.488, 23.727], [0.003, 3.518, 21.77], [3.51, 8.76, 19.57], [5.325, 6.157, 18.276], [10.329, 9.043, 19.814], [8.718, 10.294, 19.796], [7.006, 3.521, 21.775], [7.008, 0.997, 21.977], [8.76, 8.739, 23.74], [10.376, 9.666, 17.923], [4.235, 9.638, 12.714], [7.006, 4.777, 23.359], [6.865, 3.359, 19.651], [1.882, 0.88, 18.447], [8.808, 7.729, 20.143], [8.763, 0.681, 23.788], [10.081, 8.697, 16.182], [1.897, 2.402, 20.061], [3.584, 7.278, 18.097], [5.266, 9.705, 16.306], [5.806, 2.611, 16.312], [3.517, 8.77, 21.781], [7.063, 9.506, 14.01], [8.76, 7.366, 22.268], [0.022, 1.882, 18.426], [8.25, 7.985, 15.94], [8.101, 10.424, 10.754], [2.372, 7.114, 13.021], [6.673, 8.454, 16.691], [7.97, 8.058, 14.135], [0.518, 2.15, 14.654], [0.983, 6.218, 18.635], [9.384, 1.643, 15.021], [0.622, 0.443, 12.699], [2.952, 2.942, 15.458], [5.367, 7.215, 16.281], [0.004, 9.312, 12.575], [5.419, 1.142, 13.81], [9.133, 9.215, 11.515], [6.831, 0.404, 11.807], [6.897, 7.452, 18.217], [7.285, 9.85, 17.705], [3.152, 9.729, 17.772], [2.637, 7.648, 14.687], [4.419, 3.761, 15.871], [5.852, 5.268, 10.453]]}, "structure_after_r2SCAN": {"cell_angstrom": [10.5, 10.5, 29.0], "elements": "O O O O O Si O Si O O O O Si O Si O Si O Si O O O O Si O Si Si Si O Si O O O Si O Si Si O Si Si O O Si O O Si O Si O O O O O O O Si Si O O O O Si O O O O O O Si O O Si O Hf O O O O Hf Hf O O Hf O O Hf O O Hf O Hf O O O O O Hf O Hf O O O O O O O Hf O O O Hf Hf Hf O O Hf O Hf Hf O O O Hf Hf Hf O O O O O O Hf Hf Hf O O Hf O O O O O O Hf O O Ge Ge Al Al O Ge Al O O O Ge O O O O O O O Al O", "tags": "0001011101010110011000000001011011100000001011011100110001011111101111011222212112112211212122221211222212212112211212122211112221121112111112121111111111111111111111", "positions_angstrom": [[1.98, 3.914, 7.969], [7.871, 2.614, 8.087], [5.545, 5.747, 6.591], [5.512, 8.506, 10.587], [4.013, 0.08, 6.011], [1.961, 1.702, 15.307], [3.295, 4.293, 10.676], [6.747, 4.061, 11.166], [9.98, 6.447, 5.209], [7.575, 4.451, 15.276], [4.756, 4.007, 8.359], [3.125, 1.546, 12.352], [0.583, 4.335, 8.699], [7.431, 9.723, 9.346], [4.139, 8.747, 11.387], [0.914, 9.46, 8.949], [7.845, 2.907, 6.472], [0.678, 7.251, 17.237], [2.132, 10.377, 9.499], [8.814, 4.104, 5.951], [8.344, 1.584, 5.637], [6.611, 7.559, 8.268], [1.002, 4.284, 5.556], [5.262, 9.753, 6.627], [1.362, 9.98, 6.435], [8.335, 0.04, 6.159], [10.143, 5.045, 6.05], [6.897, 0.529, 13.457], [5.351, 8.254, 6.004], [6.614, 5.112, 14.113], [8.115, 1.476, 13.904], [2.798, 0.661, 8.263], [5.116, 4.842, 14.682], [3.963, 0.618, 13.375], [1.525, 0.838, 16.59], [9.176, 7.733, 5.848], [5.084, 4.227, 6.789], [10.095, 8.07, 7.145], [2.203, 3.553, 6.381], [0.196, 9.522, 7.5], [6.27, 3.27, 6.221], [4.989, 9.603, 8.214], [1.564, 1.558, 11.89], [9.394, 0.018, 7.414], [9.006, 1.278, 10.233], [4.74, 4.13, 9.968], [2.123, 1.965, 6.076], [1.831, 4.511, 11.359], [6.997, 1.732, 18.507], [5.62, 2.927, 10.697], [6.756, 10.362, 6.498], [8.835, 9.25, 5.23], [3.736, 7.292, 11.971], [2.915, 0.482, 14.618], [10.26, 2.956, 8.872], [2.582, 0.539, 6.664], [6.294, 7.138, 6.721], [3.109, 9.439, 10.356], [7.734, 7.048, 6.04], [1.836, 5.506, 12.66], [8.177, 3.755, 10.456], [7.245, 3.482, 16.521], [6.904, 4.272, 12.741], [9.792, 8.605, 14.086], [1.495, 1.042, 10.384], [10.331, 5.324, 7.652], [1.164, 3.12, 11.9], [0.883, 5.034, 10.132], [8.779, 2.648, 9.422], [7.159, 6.615, 13.834], [3.7, 4.014, 5.973], [6.108, 8.831, 9.129], [9.382, 0.147, 15.995], [1.747, 7.435, 22.318], [5.245, 0.752, 23.846], [-0.003, 1.066, 22.019], [5.244, 3.559, 23.784], [5.206, 2.386, 20.218], [8.748, 2.185, 22.313], [5.352, 0.74, 17.788], [1.74, 10.043, 19.969], [1.745, 0.752, 23.841], [3.664, 3.617, 19.441], [8.547, 2.462, 16.523], [5.249, 8.812, 23.792], [5.248, 7.436, 22.322], [4.229, 4.565, 17.538], [5.204, 10.042, 19.434], [3.498, 10.101, 23.417], [1.444, 7.483, 19.951], [-0.001, 10.103, 23.415], [3.668, 1.909, 18.224], [3.497, 1.067, 22.026], [8.748, 6.0, 23.843], [5.242, 5.999, 23.845], [7.001, 8.844, 21.84], [3.719, 8.368, 16.32], [-0.003, 6.319, 22.023], [8.826, 0.832, 17.937], [5.203, 7.606, 20.177], [1.746, 5.999, 23.839], [3.497, 6.319, 22.023], [1.743, 3.56, 23.778], [6.996, 6.32, 22.03], [7.084, 4.396, 17.892], [3.49, 3.589, 21.828], [-0.006, 4.848, 23.408], [1.248, 8.214, 12.233], [-0.003, 8.84, 21.837], [10.028, 5.291, 18.972], [0.104, 3.535, 19.706], [3.493, 4.849, 23.409], [5.246, 2.185, 22.316], [8.754, 2.828, 20.191], [1.966, 4.835, 19.139], [6.998, 10.102, 23.421], [5.293, 4.876, 19.84], [1.746, 2.184, 22.31], [7.064, 8.92, 19.697], [1.75, 8.81, 23.787], [8.746, 3.561, 23.782], [-0.008, 3.59, 21.825], [3.505, 8.804, 19.617], [5.312, 6.205, 18.313], [10.318, 9.091, 19.864], [8.712, 10.344, 19.858], [6.995, 3.593, 21.83], [6.997, 1.07, 22.032], [8.749, 8.812, 23.795], [10.325, 9.687, 17.965], [4.23, 9.668, 12.713], [6.995, 4.85, 23.414], [6.862, 3.407, 19.695], [1.885, 0.922, 18.486], [8.795, 7.779, 20.2], [8.752, 0.753, 23.843], [10.079, 8.732, 16.208], [1.894, 2.462, 20.114], [3.579, 7.322, 18.142], [5.264, 9.739, 16.37], [5.811, 2.646, 16.359], [3.506, 8.843, 21.836], [7.055, 9.522, 14.032], [8.748, 7.438, 22.323], [0.023, 1.921, 18.477], [8.243, 8.034, 15.985], [8.099, 10.426, 10.761], [2.378, 7.127, 13.049], [6.664, 8.496, 16.739], [7.971, 8.082, 14.176], [0.524, 2.168, 14.706], [0.973, 6.262, 18.681], [9.382, 1.67, 15.056], [0.617, 0.476, 12.727], [2.964, 2.938, 15.512], [5.359, 7.253, 16.319], [0.007, 9.341, 12.597], [5.419, 1.155, 13.832], [9.135, 9.231, 11.541], [6.85, 0.435, 11.829], [6.876, 7.509, 18.27], [7.28, 9.898, 17.755], [3.148, 9.764, 17.828], [2.625, 7.658, 14.725], [4.419, 3.781, 15.91], [5.855, 5.264, 10.448]]}, "run_times": ["melt and quench of 2 cells with the learned potential PET-MAD, 64 runs (166 atoms): 2,075 to 5,449 s each on 4 vCPUs (AMD EPYC, Intel Xeon).", "r²SCAN relaxation, 128 runs (166 atoms): 101 to 726 s each on 16 vCPUs (AMD EPYC, Intel Xeon).", "HSE06 single point, 4 runs (166 atoms): 355 to 490 s each on 16 vCPUs (AMD EPYC)."]}